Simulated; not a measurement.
{"formula": "MnCoAl2", "space_group": "I4/mmm", "property": "electric field gradients and quadrupole couplings", "method": {"name": "r²SCAN", "program": "dft", "known_error": "In our tests on 74 crystals, none a known magnet or with a U, 83 quadrupole couplings lay typically 10% from the measured ones, but small ones can be far off, and in four salts with nearly degenerate d orbitals Fe's Mössbauer splittings were mostly 1.6 to 3 times too large."}, "notes": ["The gradients are for atoms at rest. Vzz is the tensor's principal value of largest size. A coupling is the size of eQVzz/h, for the isotope's tabulated quadrupole moment Q (Stone, IAEA, INDC(NDS)-0833, 2021).", "The gradients are those of the magnetic state, whose order, uneven filling of the orbitals or slight distortion can give a site a gradient or an asymmetry that the structure's symmetry forbids. Where it makes a site's atoms differ, the largest is given. An NQR line leaves out the hyperfine field of that order, which would split it.", "The remaining notes are on the crystal's structure and ground state.", "r²SCAN puts the magnetic metals Cr, Fe and Co too low in energy beside many of their compounds, so one that has been made can seem unstable, most of all where that element is among its competing phases.", "r²SCAN can give a metal moments that are too large, or that the real one lacks, and can choose the wrong order."], "caution": "Some of these results are doubtful; see the notes after them.", "values": {"sites": {"Mn": {"Vzz_1e21_V_per_m2": 3.1, "asymmetry": 0.0, "isotope": "55Mn", "quadrupole_coupling_size_MHz": 24.7, "highest_NQR_line_MHz": 7.42}, "Co": {"Vzz_1e21_V_per_m2": 7.0, "asymmetry": 0.0, "isotope": "59Co", "quadrupole_coupling_size_MHz": 71.1, "highest_NQR_line_MHz": 15.2}, "Al": {"Vzz_1e21_V_per_m2": -0.22, "asymmetry": 0.0, "Vzz_axis": "along c", "isotope": "27Al", "quadrupole_coupling_size_MHz": 0.783, "highest_NQR_line_MHz": 0.235}}}, "structure": {"cell": {"a": 3.939, "c": 6.465}, "sites": [["Mn", "2a", 0, 0, 0], ["Co", "2b", 0, 0, 0.5], ["Al", "4d", 0, 0.5, 0.25]], "relaxed_in": "r²SCAN", "starting_structure": "a calculated one from the Alexandria database"}, "ground_state": {"method": "r²SCAN", "program": "dft", "energy_above_hull_meV_per_atom": 80, "magnetic_order": "antiferromagnetic", "kind_of_order_is_decided_in_this_method": false}, "notes_on_the_results": {"notes": ["By Löwdin's projections, Al's p orbital along the axis of Vzz holds 0.87 electrons, and the two across it 0.81 each on average. These counts move charge from anions to cations, so they compare only between sites with like neighbours, and to about 0.03 electron. In our tests an imbalance of under 0.2 electron followed the gradient poorly.", "At Mn and Co, a coarser mesh of k-points may change the gradient by up to a quarter, or by 0.04 × 10²¹ V/m² where it is small.", "The remaining notes are on the crystal's structure and ground state.", "The crystal's relaxation began in space group Fm-3m with 4 atoms in the primitive cell, and didn't keep that symmetry.", "Another structure of this formula, one from the Materials Project in space group P4/mmm, lies 59 meV per atom below the crystal.", "The magnetic order is undecided, since the lowest states are too close to rank with confidence.", "Against the structure on which the magnetic orders were first compared, the lowest one's relaxation strains the crystal by up to 9.2%."]}, "run_times": {"this_property": ["r²SCAN single point with electric field gradients, 2 runs (8 atoms, spin-polarised): 16 s (1,792 k-points) and 22 s (3,872 k-points) on 16 vCPUs (AMD EPYC).", "r²SCAN single point (8 atoms, 2,048 k-points, spin-polarised): 20 s on 16 vCPUs (AMD EPYC).", "Together these used 15 vCPU-minutes."]}}